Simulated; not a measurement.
{"formula": "SrY2Au2", "space_group": "P4/mbm", "property": "optical response and colour of a metal", "method": {"name": "r²SCAN", "program": "dft", "known_error": "In our tests on 21 metals, its reflectance near 633 nm missed the measured one by 4 percentage points in the median, but by 19 to 28 in copper, TiN and AuAl₂, and in an earlier test by 38 in VN."}, "notes": ["The spectrum is that of independent particles, without local fields or spin–orbit coupling. The free electrons' damping isn't calculated, but taken as 0.1 eV. The transitions between bands are smeared by 0.1 eV, and their lifetimes, which would smooth peaks and dips, are left out.", "A reflectance is a flat surface's at normal incidence, and the colour is that of its mirror reflection in daylight. They and ε are means over polarisations. The film is free-standing and has that mean ε, and the sunlight is AM1.5G. The sphere is far smaller than the wavelength, and a value for a range is a mean over photon energy.", "r²SCAN puts the filled d bands of Au too high, so any transitions from them begin too low, in a true metal by some tenths of an eV.", "The lowest plasmon is taken as the first energy at which ε₁ rises through zero with an ε₂ under 2, or under 5 if that zero is sharp. The strongest peak of energy loss can lie far higher."], "structure": {"cell": {"a": 8.345, "c": 3.89}, "sites": [["Sr", "2a", 0, 0, 0], ["Y", "4h", 0.1516, 0.6516, 0.5], ["Au", "4g", 0.3645, 0.8645, 0]], "relaxed_in": "r²SCAN", "starting_structure": "a calculated one from the Alexandria database"}, "values": {"unscreened_plasma_energy_of_free_electrons_eV": 2.81, "least_unscreened_plasma_energy_over_polarisations_eV": 2.63, "polarisation_of_plasmon_and_onset": "along c", "lowest_plasmon_eV": 3.52, "interband_onset_eV": null, "width_of_clear_window_above_plasmon_eV": 0.0, "reflectance_percent": {"450 nm": 51, "550 nm": 58, "633 nm": 62, "650 nm": 63}, "permittivity_at_633_nm": {"ε1": -8.0, "ε2": 12}, "interband_ε2": {"0.5 eV": 77, "0.75 eV": 41, "1 eV": 33, "1.25 eV": 29, "1.5 eV": 21, "2 eV": 11, "3 eV": 4.8, "5 eV": 7.3}, "plasmonic_quality_−ε1/ε2_at_633_nm": 0.67, "colour_CIELAB": {"L*": 81, "a*": -1, "b*": 7, "C*": 7}, "sunlight_absorbed_by_an_opaque_piece_percent": 39, "daylight_through_a_10_nm_film_percent": 39, "width_of_hyperbolic_range_eV": 0.0, "absorption_of_a_small_sphere_in_water_um2_per_um3": {"400 to 700 nm": 36, "700 to 1350 nm": 5.8}, "mean_interband_ε2_from_800_to_2500_nm": 37}, "ground_state": {"method": "r²SCAN", "program": "dft", "energy_above_hull_meV_per_atom": 123, "magnetic_order": "none"}, "notes_on_the_results": {"notes": ["The free electrons' plasma energy is 2.81 eV (2.6 across c and 3.1 along c). The plasmon is given for light polarised along c, where the crystal conducts best. With the transitions between bands, the lowest plasmon lies at 3.52 eV, where that polarisation's ε₁ rises through zero and ε₂, with the free electrons' part, is 2.2. With such a loss a zero counts only if its width is under a fifth of its energy, and this one's width is 0.48 eV. By axis, the lowest plasmons are: none under 8 eV (a zero at 3.45 eV is too damped) across c and 3.52 eV along c.", "Up to 8 eV, the mean ε₂ of the transitions between bands has a local peak of 7.9 at 5.2 eV. For light polarised along c, the ε₂ of the transitions between bands is already over 1 at 0.3 eV, the lowest energy that is looked at, so no onset is given. It is over 1 at the plasmon, so no clear window, in which it would stay under 1, opens there.", "At 633 nm, depending on the polarisation, it reflects 60% across c and 67% along c, a contrast of 7 points.", "Between 0.5 and 5 eV, a small sphere of it in water absorbs with its most prominent peak at 3.16 eV, where its cross-section for each volume is 76 μm² per μm³ and ε is −2.4 + 3.1i for the polarisation that absorbs most. The sphere's plasmon needs ε₁ near −3.5 and a small ε₂.", "From 5.28 eV to 5.87 eV, ε₁ is negative for one polarisation and positive for another, and that is the widest of several such stretches. But to count as hyperbolic it has to be larger in size than ε₂ in both, and no such range is 0.05 eV wide. Within that stretch it comes nearest at 5.39 eV, where ε is 1.7 + 7.2i across c and −2.0 + 8.3i along c."]}, "run_times": {"this_property": ["r²SCAN single point with independent-particle optics (10 atoms, 216 k-points, 177 bands, k·p interpolation between the k-points): 2.5 min on 4 vCPUs (Intel Xeon)."]}}